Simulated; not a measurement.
{"formula": "PbY2IrO8", "space_group": "Cmmm", "property": "relaxed structure and formation energy", "method": {"name": "r²SCAN", "program": "The DFT code, and the DFT code for spin–orbit coupling, in r²SCAN's locally collinear form", "known_error": "On oxides and halides in our tests, it missed measured formation enthalpies by 0.07 eV per atom and volumes by 1% on average. Its competing phases and elements may have used any of our builds. Put on one zero, their energies agreed within 0.13 meV per atom in nine of ten, but about one magnetic run in fifty ended in another state."}, "notes": ["A learned potential took the relaxation's first steps, and DFT finished it. No distortion of lower symmetry was looked for, except any that an order of spins or orbitals brings, so the crystal may be unstable against one.", "The values with spin–orbit coupling rest on a further run, with no atom moved and the spins started along c. All the others leave it out.", "The hull is built from a list of measured and predicted phases of these elements, in the same method. Most of those were relaxed by a learned potential and then loosely by DFT, which in a few left the potential's cell as it was.", "In our tests the cohesive energies of 22 transition metals missed by 0.4 eV per atom on average, and a compound carries its elements' errors in proportion.", "Without spin–orbit coupling, which lowers free atoms of Tl, Pb, Bi and Po, the cohesive energy is too high.", "A label such as O1 counts that element's sites, in the structure's order.", "The formation energy is relative to fcc Pb, hcp Y (ferromagnetic in r²SCAN, unlike the real metal; the moments lower that metal by about 40 meV per Y atom), fcc Ir and O₂ molecules.", "Our list of phases has no other structure of this formula, so none was compared.", "Its two gaps alone don't show whether spin–orbit coupling has inverted the bands.", "Without a U, r²SCAN can turn an insulating oxide or halide with moments into a metal.", "The magnetic orders were compared without spin–orbit coupling, which is strong on Ir, and can change which is lowest.", "r²SCAN can give a metal moments that are too large, or that the real one lacks, and can choose the wrong order."], "caution": "Some of these results are doubtful; see the notes after them.", "structure": {"cell": {"a": 6.905, "b": 7.073, "c": 6.771}, "sites": [["Pb", "2a", 0, 0, 0], ["Y", "4l", 0, 0.5, 0.2515], ["Ir", "2d", 0, 0, 0.5], ["O", "4g", 0.3039, 0, 0], ["O", "4h", 0.2701, 0, 0.5], ["O", "8n", 0, 0.1817, 0.2829]], "relaxed_in": "r²SCAN", "before_relaxation": {"source": "a calculated one from the Alexandria database", "space_group": "Cmmm", "cell": {"a": 7.002, "b": 7.167, "c": 6.843}, "sites": [["Pb", "2a", 0, 0, 0], ["Y", "4l", 0, 0.5, 0.2515], ["Ir", "2d", 0, 0, 0.5], ["O", "4g", 0.3063, 0, 0], ["O", "4h", 0.2713, 0, 0.5], ["O", "8n", 0, 0.1818, 0.2843]]}}, "values": {"formation_energy_eV_per_atom": -2.059, "energy_above_hull_meV_per_atom": 82, "cohesive_energy_eV_per_atom": 5.47, "band_gap_eV": 0.0, "states_at_fermi_level_per_eV_per_atom": 0.26, "unenhanced_sommerfeld_coefficient_mJ_per_K2_per_mol_of_atoms": 0.62, "density_g_per_cm3": 7.08, "volume_Å3_per_atom": 13.78, "magnetic_order": "ferromagnetic", "kind_of_order_is_decided_in_this_method": false, "net_moment_μB_per_formula_unit": 1.0, "formation_energy_with_spin_orbit_eV_per_atom": -2.051, "band_gap_with_spin_orbit_eV": 0.14, "dimensions_of_bonding": 3, "is_polar": false, "nearest_neighbours_Å": {"Ir–O": 1.87, "Pb–O": 2.1, "Y–O": 2.18}, "neighbours": {"Pb": "6 O (2 at 2.10 and 4 at 2.31 Å) [PbO₆ octahedron, angles 68 to 112°]", "Y": "6 O (2 at 2.18, 2 at 2.26 and 2 at 2.31 Å) [YO₆ octahedron, angles 77 to 98°]", "Ir": "6 O (2 at 1.87 and 4 at 1.95 Å) [IrO₆ octahedron, angles 82 to 98°]", "O1": "1 Pb at 2.10 Å and 2 Y at 2.18 Å", "O2": "1 Ir at 1.87 Å and 2 Y at 2.31 Å", "O3": "1 Ir at 1.95 Å, 1 Y at 2.26 Å and 1 Pb at 2.31 Å"}, "shortest_distances_of_other_pairs_Å": {"Y–Y": 3.37, "Pb–Ir": 3.39, "Y–Ir": 3.84, "Pb–Y": 3.85}, "lowest_mixture_of_other_formulas": [{"formula": "Y6IrO12", "space_group": "R-3", "share_of_atoms": 0.452, "formation_energy_eV_per_atom": -3.258, "structure_is_from": "Alexandria"}, {"formula": "Pb2Ir2O7", "space_group": "Fd-3m", "share_of_atoms": 0.327, "formation_energy_eV_per_atom": -1.102, "structure_is_from": "the Materials Project"}, {"formula": "Pb2Y2O7", "space_group": "Fd-3m", "share_of_atoms": 0.131, "formation_energy_eV_per_atom": -2.32, "structure_is_from": "the Materials Project"}, {"formula": "O2", "space_group": "C2/m", "share_of_atoms": 0.089, "formation_energy_eV_per_atom": -0.028, "structure_is_from": "the Materials Project"}], "energy_above_that_mixture_meV_per_atom": 82}, "notes_on_the_results": {"notes": ["The states at the Fermi level are averaged over about 0.1 eV. Its bands overlap so little that this average may be what gives it most of them, so they and the Sommerfeld coefficient are only rough.", "Through its 6 O, Pb shares edges with 2 Ir, and corners with 8 Y. Through its 6 O, Y shares edges with 2 Y, and corners with 4 Pb and 4 Ir. Through its 6 O, Ir shares edges with 2 Pb, and corners with 8 Y.", "The magnetic order is undecided, since the lowest states are too close to rank with confidence.", "It has no gap, as the valence and conduction bands overlap, by at least 0.16 eV.", "Spin–orbit coupling takes its largest spin moment from 0.43 to 0.16 μB.", "The run with the coupling has a gap of 0.14 eV, and the ground state has none without it, where one under 0.05 eV counts as none.", "With spin–orbit coupling, Ir's spin density can point many ways within each atom, and r²SCAN has no unique form for that. The run with it takes the locally collinear form, which follows the spin's direction at each point. The gap and Ir's spin can depend strongly on that choice, and on the code. The projected form, which is the DFT code's default and takes only the spin along one axis, tends to give narrower gaps, and the multicollinear form wider ones. None is known to be the most accurate. We haven't tested this form's energies or densities of states against another code."]}, "run_times": {"relaxation_and_ground_state": ["The learned potential PET-MAD, first guess at the structure, which DFT may not use (12 atoms): 12 s on 4 vCPUs (AMD EPYC).", "r²SCAN single point, 7 runs: from 11 s (12 atoms, 108 k-points, light settings) to 38 s (24 atoms, 54 k-points, spin-polarised, light settings) on 4 vCPUs (Intel Xeon), summing to 2.6 min.", "r²SCAN single point, 8 runs (spin-polarised): from 10 s (24 atoms, 64 k-points, light settings) to 84 s (48 atoms, 48 k-points, light settings) on 16 vCPUs (Intel Xeon), summing to 4.2 min.", "r²SCAN relaxation (12 atoms, 256 k-points, spin-polarised, 7 steps): 18 s on 16 vCPUs (Intel Xeon).", "r²SCAN single point with band energies, 5 runs (12 atoms, 576 k-points, spin-polarised): from 18 s (bands at 10 k-points) to 52 s (bands at 728 k-points) on 16 vCPUs (Intel Xeon), summing to 2.3 min.", "r²SCAN single point with band energies (12 atoms, 108 k-points, bands at 20 k-points, with the density of states on a finer mesh, spin-polarised): 2.1 min on 4 vCPUs (Intel Xeon).", "r²SCAN+SOC single point with band energies (12 atoms, 108 k-points, bands at 20 k-points, with a search for the band edges over many further k-points, with the density of states on a finer mesh): 4.8 min on 4 vCPUs (Intel Xeon).", "Together these used 2.5 vCPU-hours."]}}